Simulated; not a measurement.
{"formula": "BiInSe2", "space_group": "C2/m", "property": "surface energy and work function", "of": {"face": "(1 1 1)", "termination": "2 Se, with Bi at 0.57 Å beneath it as cut"}, "method": {"name": "r²SCAN+rVV10 on a slab", "program": "dft"}, "notes": ["The cut breaks 5.7 In–Se (2.77 to 2.78 Å) and 1.4 Bi–Bi (3.07 Å) bonds per nm², for the two new faces together.", "The slab is bare and stoichiometric. A learned potential (PET-OMat) chose its cut and starting positions, from which r²SCAN+rVV10 relaxed it.", "The values leave out spin–orbit coupling."], "caution": "Some of these results are doubtful; see the notes after them.", "values": {"surface_energy_J_per_m2": null, "work_function_eV": null}, "structure": {"cell": {"a": 17.454, "b": 4.116, "c": 6.714, "beta": 90.51}, "sites": [["Bi", "4i", 0.247, 0, 0.6695], ["In", "2a", 0, 0, 0], ["In", "2d", 0, 0.5, 0.5], ["Se", "4i", 0.0865, 0, 0.6612], ["Se", "4i", 0.4141, 0, 0.8302]], "relaxed_in": "r²SCAN+rVV10", "starting_structure": "a calculated one from the Alexandria database", "slab": {"atoms": 32, "thickness_A": 13.7, "surface_cell": {"a": 7.87, "b": 8.97, "gamma": 83.5}}}, "ground_state": {"method": "r²SCAN+rVV10", "program": "dft", "energy_above_hull_meV_per_atom": 42, "magnetic_order": "none"}, "notes_on_the_results": {"notes": ["More than 3.5 Å below the face, neighbouring atoms move 0.7 Å against each other as the slab relaxes, so it may no longer be a piece of this crystal. So its figures are unreliable, and none is given as a value.", "The remaining notes are on the crystal's structure and ground state.", "Spin–orbit coupling takes the ground state's density of states at the Fermi level from 0.02 to 0.04 per eV per atom."], "on_the_method": {"known_error": "None applies, since it gives no value."}}, "run_times": {"this_property": ["The learned potential PET-OMat, first guess at the structure, which DFT may not use (8 atoms): 8 s on 4 vCPUs (Intel Xeon).", "The learned potential PET-OMat, screening and relaxations of candidate slabs, 3 runs (at most 128 atoms): from 54 s (1 face) to 6.2 min (15 faces) on 16 vCPUs (AMD EPYC), summing to 8.1 min.", "r²SCAN+rVV10 relaxation in a fixed cell, 5 runs (cell with vacuum): from 34 s (16 atoms, 45 k-points, 8 steps) to 4.9 min (32 atoms, 25 k-points, 7 steps) on 16 vCPUs, summing to 12 min.", "r²SCAN+rVV10 single point, 9 runs: from 20 s (8 atoms, 980 k-points) to 2.1 min (32 atoms, 49 k-points, cell with vacuum) on 16 vCPUs, summing to 11 min.", "r²SCAN+rVV10 single point with band energies (32 atoms, 49 k-points, bands at 20 k-points, cell with vacuum): 3.8 min on 16 vCPUs (Intel Xeon).", "Together these used 9.4 vCPU-hours.", "These runs were for 5 cuts of its faces together."]}}